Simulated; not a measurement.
{"formula": "Ca2Pd2Bi3", "space_group": "C2/m", "property": "plasma frequency and Fermi velocity", "method": {"name": "r²SCAN+rVV10", "program": "The DFT code and BoltzTraP2 26.3.1", "known_error": "In our tests on 28 metals, its plasma frequencies missed the measured ones by 13% in the median and were mostly too high, most of all in the magnets Fe and FeSn, at 1.7 and 2.6 times the measured."}, "notes": ["BoltzTraP2 interpolated the bands from 853 irreducible k-points. The sums over the Fermi surface are at 300 K, without spin–orbit coupling. The plasma frequency is Drude's, unscreened. All electrons are taken to have one mean free path λ, which isn't calculated. Correlations that make electrons heavier are left out."], "structure": {"cell": {"a": 11.062, "b": 4.356, "c": 7.87, "beta": 110.23}, "sites": [["Ca", "4i", 0.3495, 0, 0.1957], ["Pd", "4i", 0.349, 0, 0.7676], ["Bi", "2a", 0, 0, 0], ["Bi", "4i", 0.1249, 0, 0.453]], "relaxed_in": "r²SCAN+rVV10", "starting_structure": "a calculated one from the Alexandria database"}, "values": {"plasma_frequency_eV": 3.85, "rms_fermi_velocity_1e5_m_per_s": 5.77, "resistivity_times_mean_free_path_1e-16_ohm_m2": 20.4, "lowest_plasma_frequency_eV": 3.26, "highest_plasma_frequency_eV": 4.33, "resistivity_times_mean_free_path_along_best_axis_1e-16_ohm_m2": 17.1, "resistivity_times_mean_free_path_along_worst_axis_1e-16_ohm_m2": 26.9}, "ground_state": {"method": "r²SCAN+rVV10", "program": "dft", "energy_above_hull_meV_per_atom": 131, "magnetic_order": "none"}, "notes_on_the_results": {"notes": ["The plasma frequency is 4.33 eV at 23° from [101], 3.89 along b and 3.26 at 3° from [10−1], with a root mean square of 3.85. On their own k-mesh, these sums have 0.43 states per eV and atom at the Fermi level.", "The resistivity times λ is 17.1 × 10⁻¹⁶ Ω m² at 19° from [101], 19.4 along b and 26.9 along [10−1], with a harmonic mean of 20.4."]}, "run_times": {"this_property": ["r²SCAN+rVV10 single point with band energies, 5 runs (7 atoms, 240 k-points): from 10 s (bands at 134 k-points) to 22 s (bands at 320 k-points) on 16 vCPUs (AMD EPYC), summing to 82 s.", "BoltzTraP2, band interpolation and Boltzmann transport, 3 runs (7 atoms, 4 bands): from 5 s (134 irreducible k-points) to 6 s (853 irreducible k-points) on 4 vCPUs (Intel Xeon), summing to 17 s.", "Together these used 23 vCPU-minutes."]}}